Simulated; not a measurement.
{"formula": "Mg2Ag5Au", "space_group": "Pbam", "property": "relaxed structure and formation energy", "method": {"name": "r²SCAN", "program": "dft", "known_error": "On alloys and other crystals with few anions or none in our tests, it missed measured formation enthalpies by 0.05 eV per atom and volumes by 1.5% on average. Its competing phases and elements may have used any of our builds. Put on one zero, their energies agreed within 0.13 meV per atom in nine of ten, but about one magnetic run in fifty ended in another state."}, "notes": ["A learned potential took the relaxation's first steps, and DFT finished it. No distortion of lower symmetry was looked for, except any that an order of spins or orbitals brings, so the crystal may be unstable against one.", "The values with spin–orbit coupling rest on a further run, with no atom moved. All the others leave it out.", "The hull is built from a list of measured and predicted phases of these elements, in the same method. Most of those were relaxed by a learned potential and then loosely by DFT, which in a few left the potential's cell as it was.", "In our tests the cohesive energies of 22 transition metals missed by 0.4 eV per atom on average, and a compound carries its elements' errors in proportion.", "The states at the Fermi level are averaged over about 0.1 eV.", "A label such as Ag1 counts that element's sites, in the structure's order.", "The formation energy is relative to hcp Mg, fcc Ag and fcc Au.", "Our list of phases has no other structure of this formula, so none was compared."], "structure": {"cell": {"a": 5.833, "b": 11.682, "c": 4.091}, "sites": [["Mg", "4g", 0.2331, 0.3798, 0], ["Ag", "2b", 0, 0, 0.5], ["Ag", "4g", 0.2345, 0.1288, 0], ["Ag", "4h", 0.0152, 0.7498, 0.5], ["Au", "2d", 0, 0.5, 0.5]], "relaxed_in": "r²SCAN", "before_relaxation": {"source": "a calculated one from the Alexandria database", "space_group": "Pbam", "cell": {"a": 5.943, "b": 11.889, "c": 4.066}, "sites": [["Mg", "4g", 0.236, 0.3785, 0], ["Ag", "2b", 0, 0, 0.5], ["Ag", "4g", 0.2381, 0.1278, 0], ["Ag", "4h", 0.013, 0.7505, 0.5], ["Au", "2d", 0, 0.5, 0.5]]}}, "values": {"formation_energy_eV_per_atom": -0.193, "energy_above_hull_meV_per_atom": 25, "cohesive_energy_eV_per_atom": 2.84, "band_gap_eV": 0.0, "states_at_fermi_level_per_eV_per_atom": 0.3, "unenhanced_sommerfeld_coefficient_mJ_per_K2_per_mol_of_atoms": 0.7, "density_g_per_cm3": 9.35, "volume_Å3_per_atom": 17.42, "magnetic_order": "none", "formation_energy_with_spin_orbit_eV_per_atom": -0.195, "band_gap_with_spin_orbit_eV": 0.0, "states_at_fermi_level_with_spin_orbit_per_eV_per_atom": 0.3, "dimensions_of_bonding": 3, "is_polar": false, "nearest_neighbours_Å": {"Mg–Au": 2.83, "Ag–Ag": 2.88}, "neighbours": {"Mg": "2 Au at 2.83 Å and 10 Ag (2 at 2.91, 6 at 2.93 and 2 at 2.94 Å) [cuboctahedron]", "Ag1": "6 Ag (4 at 2.88 and 2 at 2.92 Å), 2 Au at 2.92 Å and 4 Mg at 2.93 Å [cuboctahedron]", "Ag2": "6 Ag at 2.88 Å, 4 Mg (2 at 2.91 and 2 at 2.93 Å) and 2 Au at 2.97 Å [cuboctahedron]", "Ag3": "7 Ag (4 at 2.88 and 3 at 2.92 Å), 1 Au at 2.92 Å and 4 Mg (2 at 2.93 and 2 at 2.94 Å) [cuboctahedron]", "Au": "4 Mg at 2.83 Å and 8 Ag (4 at 2.92 and 4 at 2.97 Å) [cuboctahedron]"}, "shortest_distances_of_other_pairs_Å": {"Mg–Mg": 3.91}, "lowest_mixture_of_other_formulas": [{"formula": "Mg3Ag13", "space_group": "P4mm", "share_of_atoms": 0.667, "formation_energy_eV_per_atom": -0.098, "structure_is_by_analogy": true}, {"formula": "MgAu", "space_group": "Pm-3m", "share_of_atoms": 0.25, "formation_energy_eV_per_atom": -0.61, "structure_is_from": "the Materials Project"}, {"formula": "Ag", "share_of_atoms": 0.083}], "energy_above_that_mixture_meV_per_atom": 25}, "notes_on_the_results": {"notes": ["The relaxed crystal is itself among the listed phases, one from Alexandria.", "No lower state came from starting with parallel spins."]}, "run_times": {"relaxation_and_ground_state": ["The learned potential PET-MAD, first guess at the structure, which DFT may not use (16 atoms): 13 s on 4 vCPUs (AMD EPYC).", "r²SCAN single point, 2 runs (16 atoms): 40 s (150 k-points, light settings) and 47 s (32 k-points, spin-polarised) on 4 vCPUs (Intel Xeon).", "r²SCAN single point, 3 runs (16 atoms): from 17 s (150 k-points, spin-polarised, light settings) to 26 s (324 k-points) on 16 vCPUs (Intel Xeon), summing to 63 s.", "r²SCAN relaxation, 2 runs (16 atoms): 22 s (140 k-points, 5 steps) and 26 s (324 k-points, 4 steps) on 16 vCPUs (Intel Xeon).", "r²SCAN single point with band energies (16 atoms, 180 k-points, bands at 156 k-points): 15 s on 16 vCPUs (AMD EPYC).", "r²SCAN single point with density of states (16 atoms, 64 k-points, 512-point k-mesh for the density of states): 21 s on 16 vCPUs (Intel Xeon).", "r²SCAN+SOC single point with density of states (16 atoms, 64 k-points, 512-point k-mesh for the density of states): 1.8 min on 16 vCPUs (Intel Xeon).", "Together these used 74 vCPU-minutes."]}}